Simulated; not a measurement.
{"step": "CH3CH(CH3)OH* → CH3CH(CH3)O* + H*", "covered_by": "hfac*, 2 in the cell, or 1.3 a nm²", "abbreviations": {"hfac": "hexafluoroacetylacetonate, C5HO2F6"}, "face": "Rh(111)", "about": "Part of a network of reactions for the thermal atomic layer deposition of Rh on itself. The slab was cut from the crystal at rev-vdW-DF2's lattice (a = 3.811 Å), and is 6.6 Å thick, with its lowest 50% of atoms held. In rev-vdW-DF2's tests of this slab with Cl, CO and an adatom, a finer k-mesh than the energies' moved an energy of adsorption by up to 0.01 eV (0.6%), a wider cell (where the site was the same) by 0.04 eV (2.1%), and more held layers by 0.06 eV (3.0%), where the percentages are of those energies' mean size. The clean slab has no moment in rev-vdW-DF2, but r²SCAN+rVV10 has a magnetic state that is 3 meV an atom lower, which isn't used.", "method": "Plane-wave PAW DFT in our DFT code. rev-vdW-DF2 made the structures and vibrations, from starts that learned potentials proposed, and r²SCAN+rVV10, optB88-vdW and RPBE are single points on those structures. optB88-vdW is close kin to rev-vdW-DF2, so their agreement shows little. RPBE has no dispersion, so it binds large fragments too weakly, to the slab and to each other. A star marks what is adsorbed. Energies are electronic, with no zero-point energy unless they say so. PET-MAD ran with D3 dispersion. The slab is Rh100, with its lowest 50 atoms held, in a cell of 1.57 nm² by 25 Å, with a dipole correction. Its k-mesh is 2×2 shifted for structures and 3×3 for energies, which are extrapolated from a Gaussian smearing of 0.2 eV. Each energy had a search for lower electronic states. rev-vdW-DF2's also tested for a magnet, and the other methods have spin only where it found one. In a bond or a structure the slab's atoms are marked (s) and the layer's (l), and z is from the slab's highest atom under the layer alone. Atoms count as bonded within 1.22 times the sum of their covalent radii plus 0.1 Å, and hollows of different stacking aren't told apart. Wavenumbers are with the slab held still, so by the reduced mass the stretch of a bond to one of its atoms is too low, by up to about half where that atom is much the lighter. The layer is held still too, so the stretch of a heavy atom's bond to one of its light atoms can be several times too low. The layer's copies are spectators, and whatever the equation names is added to them. Every structure has that same count, which stay whole on the slab but are arranged anew, and its energy is taken against the layer alone, as its own search arranged it, which needn't be the lowest way. What is added can squeeze the spectators into the rest of a small cell, which can cost more than on a wide face at this coverage. Only a metal atom that is added, bare or in a complex, may bond to spectators, and not if one of its ligands is their like. Any other bond to one counts as another species, and so as another step. Whether such a layer would form, or last at a process's temperature, isn't tested here. Each reactant and product is at its lowest found, in a cell of its own with the whole layer.", "the_layer_alone_in_rev-vdW-DF2": {"copies_by_their_bonds": {"C to 1 Rh (×3); O to 1 Rh; O to 2 Rh": 2}}, "search": "The learned potential PET-MAD began 18 scans and 40 guesses with the bonds half made, tried tops in 64 further arrangements of the spectators, and refined the lowest. DFT tried 3 of its lowest paths, and a lower one may exist. Moves between sites, of the spectators too, are taken to be faster than the step.", "known_errors": ["Against 15 barriers of small molecules on Ru, Rh, Ir and NiAl, derived from measurements (three are those of functionals that match molecular beams, one of them RPBE), the mean absolute error was 0.41 eV (46% of the mean size) in rev-vdW-DF2, 0.50 (55%) in r²SCAN+rVV10, 0.35 (39%) in optB88-vdW and 0.16 (18%) in RPBE. On average rev-vdW-DF2 put the 7 from the gas 0.56 eV (77%) too low, the 5 splittings on the surface 0.29 eV (31%) too low and the 3 recombinations 0.28 eV (22%) too high. In rev-vdW-DF2, 29 differences between them of over 0.2 eV (0.87 on average) were 58% off, and 86% had the right sign. So rev-vdW-DF2 missed our pass mark (0.2 eV and 25%, with differences under 50% off and 85% right in sign). RPBE met it. Trends between faces are barely tested. No measured case had a halogen, a precursor or a large ligand, or was on Mo or a silicide.", "That check is of clean faces. Among spectators only two values were checked, water's binding among O on Ru and CO's barrier to burning among O on Rh (with 0.44 of a layer, against the measured 0.5), and the mean absolute error was 0.18 eV (20% of the mean size) in rev-vdW-DF2, 0.33 (37%) in r²SCAN+rVV10, 0.18 (21%) in optB88-vdW and 0.27 (30%) in RPBE. These are too few for a pass.", "A lower arrangement may exist. A fragment that is no step's reactant has seldom had such a start.", "Of 161 random states and tops on covered faces, a search twice as long from another seed found one lower by over 0.1 eV for 29 (18%), by 1.12 eV at most, and only a higher one for 25. It found one for 1 of the 2 that had none.", "In 14 random cases with no spin in the narrower cells, VASP's r²SCAN+rVV10 gave the saddles' heights over their two ends within 0.008 eV of this program's on average (1.0% of their mean size), and 0.04 eV at worst."], "outcome": "The top is a saddle that was converged on DFT's forces, with a negative curvature along its mode. DFT relaxations from its two sides gave the structures before and after it. Those could stop at 0.05 eV/Å, so either may be a shelf and no true minimum.", "top_above_the_reactants_eV": {"covered": {"rev-vdW-DF2": 1.15, "r²SCAN+rVV10": 1.22, "optB88-vdW": 1.21, "RPBE": 1.21, "range": "0.07 eV, 6% of their mean size (0.07 eV without RPBE)"}, "clean": {"rev-vdW-DF2": 0.79, "r²SCAN+rVV10": 0.83, "optB88-vdW": 0.84, "RPBE": 0.97}}, "top_above_the_free_molecule_eV": {"covered": {"rev-vdW-DF2": -0.19, "r²SCAN+rVV10": -0.35, "optB88-vdW": -0.26, "RPBE": 1.05, "range": "1.40 eV, 303% of their mean size (0.16 eV without RPBE)", "signs": "differ, but only by RPBE's"}, "clean": {"rev-vdW-DF2": -0.03, "r²SCAN+rVV10": -0.2, "optB88-vdW": -0.06, "RPBE": 1.02}}, "rise_of_the_top_from_the_clean_face_eV": {"rev-vdW-DF2": -0.15, "r²SCAN+rVV10": -0.15, "optB88-vdW": -0.2, "RPBE": 0.02, "range": "0.22 eV, 169% of their mean size (0.05 eV without RPBE)", "signs": "too near zero to tell"}, "rates": {"about": "By transition-state theory, at kT/h over the highest in free energy of the top and the two sides, with no tunnelling, diffusion or count of equivalent paths. Where two fragments meet, a constant is per site, and is to be multiplied by both coverages. The adsorbate's atoms vibrate harmonically on a rigid slab, with imaginary modes and those under 50 cm⁻¹ raised to that, which understates the entropy of what is loosely bound. They leave out the layer's own vibrations and the entropy of its arrangements. The products apart have no energy here, so no rise to them is counted.", "°C": [200, 300, 400], "forward": {"rev-vdW-DF2_zero_point_change_to_the_top_eV": -0.28, "rev-vdW-DF2_prefactor_over_the_top_at_300_°C_per_s": "1.4e+13", "log10_rate_constant_per_s": {"rev-vdW-DF2": [3.8, 5.5, 6.7], "r²SCAN+rVV10": [3.0, 4.9, 6.2], "optB88-vdW": [3.2, 5.0, 6.3], "RPBE": [3.2, 5.0, 6.3], "range": [0.8, 0.6, 0.5], "range_without_RPBE": [0.8, 0.6, 0.5]}}, "from_the_gas": {"about": "Of an ideal gas that is trapped at every collision, and then either leaves or takes this step, on 15 sites a nm². It assumes a free way to where the path begins, which may be a ready hole in the layer, so the real chance may be orders of magnitude lower.", "collisions_per_site_and_s_at_10_Pa": [10000.0, 9500.0, 8700.0], "log10_chance_per_collision_if_the_way_in_is_free": {"rev-vdW-DF2": [-0.4, -0.8, -1.2], "r²SCAN+rVV10": [0.0, -0.1, -0.3], "optB88-vdW": [-0.1, -0.3, -0.7], "RPBE": [-13.2, -11.6, -10.4], "range": [13.2, 11.5, 10.1], "range_without_RPBE": [0.4, 0.7, 0.9]}}}, "in_rev-vdW-DF2": {"apart": {"CH3CH(CH3)OH*": "O to 1 Rh", "H*": "H to 3 Rh"}, "along_the_path": {"before": {"eV_against_the_top_on_the_structures_mesh": -0.88, "parting_O11–H12_Å": 0.98, "bonded": "O to 1 Rh"}, "top": {"eV_against_the_top_on_the_structures_mesh": 0.0, "parting_O11–H12_Å": 1.56, "bonded": "H to 1 Rh (×2); O to 1 Rh"}, "after": {"eV_against_the_top_on_the_structures_mesh": -0.6, "parting_O11–H12_Å": 3.29, "bonded": "H to 1 Rh; O to 1 Rh; H to 3 Rh"}}, "at_the_top": {"bonds_to_the_slab_Å": {"H6–Rh(s)": [1.98], "O11–Rh(s)": [2.07], "H12–Rh(s)": [1.7]}, "own_bonds_Å": {"C1–C5": 1.52, "C5–H6": 1.16, "C5–C7": 1.52, "C5–O11": 1.41}, "bader_charge_e": -0.13, "bader_charges_e": {"C1": 0.02, "C5": 0.51, "C7": 0.03, "O11": -0.9}, "work_function_eV": {"the_layer_alone": 5.93, "with_it": 5.64}, "wavenumbers_cm-1": "661i 57 58 104 148 206 211 231 283 388 440 503 561 797 865 897 914 1024 1085 1093 1134 1197 1259 1331 1351 1370 1405 1426 1433 2197 2773 2944 2969 3019 3026 3029", "to_the_nearest_spectators_Å": ["H10–F(l) 2.73", "O11–F(l) 3.04"], "structure_Å": "C1 0.00 0.00 2.87; H2 0.53 0.61 3.62; H3 0.69 -0.10 2.00; H4 -0.19 -1.01 3.26; C5 -1.30 0.68 2.46; H6 -1.83 -0.03 1.70; C7 -2.29 0.84 3.60; H8 -2.52 -0.13 4.06; H9 -1.87 1.51 4.37; H10 -3.23 1.29 3.23; O11 -1.06 1.93 1.86; H12 -2.36 2.36 1.11; Rh(s) -1.98 -0.34 -0.25; Rh(s) -0.63 1.96 -0.17; Rh(s) -3.37 1.98 -0.20; F(l) -5.87 0.99 2.63; F(l) 0.43 4.48 2.57"}}, "notes": ["Some of the clean face's values are from a cell of another width."], "doubts": ["The barrier to getting through the layer from the gas has no estimate here, and may be what limits this step."], "run_times": ["a search for a fragment's layers with the learned potential PET-MAD (184 atoms): 4,902 s on 16 vCPUs (AMD EPYC).", "anneals by molecular dynamics, and relaxations with a learned potential, and not DFT (128 atoms): 99 s on one shared H100.", "relaxations with a learned potential, and not DFT (128 atoms): 2 s on one shared H100.", "rev-vdW-DF2 relaxation of a slab in our DFT code, 4 runs (128 atoms): 282 to 428 s each on 16 vCPUs (AMD EPYC).", "rev-vdW-DF2 single point on a slab in our DFT code, with a search for lower electronic states, 4 runs (128 to 140 atoms): 104 to 2,424 s each on 16 vCPUs (AMD EPYC, Intel Xeon).", "a search for a fragment's poses with the learned potential PET-MAD (112 atoms): 1,099 s on 16 vCPUs (AMD EPYC).", "a search for a step's saddles with the learned potential PET-MAD, 2 runs (112 to 140 atoms): 800 to 3,586 s each on 16 vCPUs (AMD EPYC, Intel Xeon).", "a search for a fragment's poses among spectators with the learned potential PET-MAD (140 atoms): 621 s on 16 vCPUs (Intel Xeon).", "rev-vdW-DF2 search for a saddle and its ends in our DFT code, with the learned potential PET-MAD choosing the steps (140 atoms): 4,367 s on 16 vCPUs (Intel Xeon).", "r²SCAN+rVV10 single point on a slab in our DFT code, with a search for lower electronic states, 2 runs (128 to 140 atoms): 437 to 762 s each on 16 vCPUs (AMD EPYC, Intel Xeon).", "optB88-vdW single point on a slab in our DFT code, with a search for lower electronic states, 2 runs (128 to 140 atoms): 153 to 548 s each on 16 vCPUs (AMD EPYC, Intel Xeon).", "RPBE single point on a slab in our DFT code, with a search for lower electronic states, 2 runs (128 to 140 atoms): 91 to 130 s each on 16 vCPUs (AMD EPYC).", "rev-vdW-DF2 force constants of an adsorbate by finite differences in our DFT code, 2 runs (140 atoms): 1,470 to 4,192 s each on 16 vCPUs (AMD EPYC, Intel Xeon)."]}